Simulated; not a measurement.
{"formula": "La8RuAg2", "space_group": "C2/m", "property": "Bader charges", "method": {"name": "r²SCAN, with Bader's analysis of the density", "program": "our DFT code", "known_error": "In our tests on over 100 crystals, our DFT code's and VASP's mean charges of an element differed by 0.01 e in the median, and by about 0.3 e at most, in perchlorates, where our DFT code's match a calculation with all the electrons."}, "notes": ["Sites are numbered by element in the order of the structure's list, and are given only where an element's atoms differ by 0.05 e or more.", "A Bader charge is not an oxidation state: in a salt it's usually smaller, and in an alloy it also counts how the atoms share the space.", "Our own script averages the atoms' charges, and gives any maximum of the density on a bond between two like atoms of a non-metal or metalloid to those atoms.", "Electrons between the atoms, as in an electride, count as an atom's unless the density has a maximum there."], "caution": "The crystal's structure or ground state is in some doubt; see the notes after the results.", "values": {"mean_charges_e": {"La": 0.67, "Ru": -2.0, "Ag": -1.67}, "charges_of_unlike_sites_e": {"La1": 0.31, "La2": 0.91, "La3": 0.65, "La4": 0.8}, "mean_basin_volumes_Å3": {"La": 30.5, "Ru": 31.9, "Ag": 35.5}}, "structure": {"cell": {"a": 18.663, "b": 5.025, "c": 7.402, "beta": 91.87}, "sites": [["La", "4i", 0.0889, 0, 0.4764], ["La", "4i", 0.143, 0, -0.0028], ["La", "4i", 0.2858, 0, 0.6684], ["La", "4i", 0.4913, 0, 0.2255], ["Ru", "2a", 0, 0, 0], ["Ag", "4i", 0.316, 0, 0.2545]], "relaxed_in": "r²SCAN", "starting_structure": "a calculated one from the Alexandria database"}, "ground_state": {"method": "r²SCAN", "program": "our DFT code", "energy_above_hull_meV_per_atom": 45, "magnetic_order": "none", "kind_of_order_is_decided_in_this_method": false}, "notes_on_the_results": {"notes": ["The remaining notes are on the crystal's structure and ground state.", "The magnetic order is undecided, since the lowest states are too close to rank with confidence."]}, "run_times": {"this_property": ["Our DFT code, r²SCAN single point with Bader charges (11 atoms, 288 k-points): 25 s on 16 vCPUs (AMD EPYC)."]}}